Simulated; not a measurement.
{"formula": "PTeSe3", "space_group": "P2_1/c", "property": "lattice thermal conductivity", "of": {"temperature_K": 300}, "method": {"name": "the phonons' Boltzmann equation by relaxation times, with three-phonon and isotope scattering, and wave-like tunnelling between branches, on forces from r²SCAN+rVV10", "program": "The DFT code and phono3py 4.13, with our own scripts for the force constants", "known_error": "In our tests near 300 K, some in PBEsol, crystals that were too anharmonic for this method or had imaginary modes came out at 0.3 to 4 times the measured value."}, "notes": ["The crystal is taken as perfectly ordered, and any mixing of its elements on one kind of site, as in a solid solution, would usually lower the conductivity, and greatly if their masses differ widely.", "The values leave out spin–orbit coupling.", "The remaining notes are on the crystal's structure and ground state.", "Without spin–orbit coupling, a narrow gap in r²SCAN+rVV10 of a compound of Sb, Te, Hg or Tl can be too wide as well as too narrow."], "caution": "Some of these results are doubtful; see the notes after them.", "structure": {"cell": {"a": 6.456, "b": 10.351, "c": 10.313, "beta": 121.79}, "sites": [["P", "4e", 0.0492, 0.081, 0.4502], ["Te", "4e", 0.2083, 0.1362, 0.1725], ["Se", "4e", 0.0915, 0.5013, 0.2862], ["Se", "4e", 0.1682, 0.7507, 0.0547], ["Se", "4e", 0.429, 0.1235, 0.5968]], "relaxed_in": "r²SCAN+rVV10", "starting_structure": "a calculated one from the Alexandria database"}, "values": {"conductivity_W_per_m_K": null}, "ground_state": {"method": "r²SCAN+rVV10", "program": "dft", "energy_above_hull_meV_per_atom": 65, "magnetic_order": "none"}, "notes_on_the_results": {"notes": ["The conductivity isn't settled, since the fitted force constants give an imaginary phonon, of 3i cm⁻¹, which may be the fit's error or a real instability.", "With the imaginary modes simply left out, phono3py gives 0.26 W/(m K) at 300 K, as a mean over directions, with principal values from 0.20 to 0.33. That is by relaxation times and tunnelling, and without four-phonon scattering. It may be far off, and counts as no value. In our test in DFT, five real crystals with modes of up to 110i cm⁻¹ came out at 0.3 to 1.9 times their measured conductivities.", "In its harmonic spectrum, by frozen waves, a mode at Γ or on the zone's boundary is too soft, beside the calculation's noise, to be sure of its frequency or that it's real."]}, "run_times": {"this_property": ["Drawing of randomly displaced supercells: 1 s on 4 vCPUs (AMD EPYC).", "r²SCAN+rVV10 single point, 74 runs: from 11 s (80 atoms, 4 k-points) to 2.4 min (100 atoms, 9 k-points) on 16 vCPUs, summing to 54 min.", "r²SCAN DFPT permittivity and Born charges with their ground state (20 atoms, 45 k-points, further k-points of its own for the field's response): 4.1 min on 16 vCPUs (Intel Xeon).", "phono3py and FourPhonon, phonon Boltzmann transport with three-phonon scattering and randomly sampled four-phonon processes, after a fit of force constants to given forces, unfinished (20 atoms, 315 three-phonon q-points): 2.5 min on 16 vCPUs (AMD EPYC).", "phono3py, phonon Boltzmann transport by relaxation times with three-phonon scattering, after a fit of force constants to given forces (20 atoms, 315 q-points): 3.9 min on 16 vCPUs (AMD EPYC).", "Together these used 17 vCPU-hours."]}}